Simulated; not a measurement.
{"formula": "Cs3(NH3)4F3", "space_group": "I-43d", "property": "Raman spectrum", "method": {"name": "harmonic modes at Γ, from force constants, Born charges and Raman tensors by perturbation theory in r²SCAN, with Placzek's formula for a powder's areas at 532 nm and 300 K, off resonance", "program": "The DFT code, with our own scripts for the modes, their symmetries and their areas", "known_error": "In our tests on 40 insulators, half of 110 measured Raman lines were met within 1.4%, and nine in ten within 7%; the line of largest area was the one that is measured strongest in 8 of 10 crystals (whose spectra we took from memory), and no efficiency was set against a measured one."}, "notes": ["Strongest means of largest area. Widths aren't calculated, and a narrow line may stand taller.", "Only a few kinds of bond are examined in naming a mode's motion, so it may also stretch others.", "Polar modes are given at their transverse frequencies, with only the Raman area that is scattered within about 15 cm⁻¹ of those. Their longitudinal and oblique waves scatter at other frequencies, and are left out of the lines, the total and the shares.", "Stability away from Γ wasn't calculated.", "The remaining notes are on the crystal's structure and ground state.", "The gap in r²SCAN is typically 20 to 30% too narrow, by our tests."], "structure": {"cell": {"a": 10.267}, "sites": [["Cs", "12a", 0.375, 0, 0.25], ["N", "16c", 0.0968, 0.0968, 0.0968], ["H", "48e", 0.0195, 0.0591, 0.1471], ["F", "12b", 0.875, 0, 0.25]], "relaxed_in": "r²SCAN", "starting_structure": "a calculated one from the Materials Project"}, "values": {"lines_allowed_by_symmetry": 31, "strongest_line_cm-1": 3323, "strongest_line_percent_of_area": 48, "strongest_line_efficiency_1e-9_per_cm_per_sr": 91, "total_efficiency_1e-9_per_cm_per_sr": 190, "lines": [{"frequency_cm-1": 50, "symmetry": "T2", "area_percent_of_strongest": 3, "kinetic_energy_and_motion": "Cs 97%"}, {"frequency_cm-1": 54, "symmetry": "E", "area_percent_of_strongest": 2, "kinetic_energy_and_motion": "Cs 99%"}, {"frequency_cm-1": 57, "symmetry": "T2", "area_percent_of_strongest": "<1", "kinetic_energy_and_motion": "Cs 90%"}, {"frequency_cm-1": 96, "symmetry": "T2", "area_percent_of_strongest": "<1", "kinetic_energy_and_motion": "F 44%, N 31%, Cs 19%"}, {"frequency_cm-1": 99, "symmetry": "E", "area_percent_of_strongest": 3, "kinetic_energy_and_motion": "F 49%, N 44%"}, {"frequency_cm-1": 106, "symmetry": "T2", "area_percent_of_strongest": 4, "kinetic_energy_and_motion": "F 59%, N 24%"}, {"frequency_cm-1": 136, "symmetry": "T2", "area_percent_of_strongest": "<1", "kinetic_energy_and_motion": "F 46%, N 44%"}, {"frequency_cm-1": 171, "symmetry": "A1", "area_percent_of_strongest": 1, "kinetic_energy_and_motion": "N 87%; shifts NH₃ groups"}, {"frequency_cm-1": 186, "symmetry": "T2", "area_percent_of_strongest": "<1", "kinetic_energy_and_motion": "N 53%, F 37%; shifts NH₃ groups"}, {"frequency_cm-1": 192, "symmetry": "E", "area_percent_of_strongest": "<1", "kinetic_energy_and_motion": "N 84%; shifts NH₃ groups"}, {"frequency_cm-1": 194, "symmetry": "T2", "area_percent_of_strongest": 1, "kinetic_energy_and_motion": "N 58%, F 32%; shifts NH₃ groups"}, {"frequency_cm-1": 239, "symmetry": "T2", "area_percent_of_strongest": "<1", "kinetic_energy_and_motion": "F 62%, N 32%"}, {"frequency_cm-1": 242, "symmetry": "E", "area_percent_of_strongest": "<1", "kinetic_energy_and_motion": "F 50%, N 41%"}, {"frequency_cm-1": 486, "symmetry": "T2", "area_percent_of_strongest": "<1", "kinetic_energy_and_motion": "H 99%; turns NH₃ groups"}, {"frequency_cm-1": 507, "symmetry": "A1", "area_percent_of_strongest": "<1", "kinetic_energy_and_motion": "H 100%; turns NH₃ groups"}, {"frequency_cm-1": 596, "symmetry": "T2", "area_percent_of_strongest": 3, "kinetic_energy_and_motion": "H 98%; turns NH₃ groups"}, {"frequency_cm-1": 636, "symmetry": "E", "area_percent_of_strongest": 5, "kinetic_energy_and_motion": "H 99%; turns NH₃ groups"}, {"frequency_cm-1": 638, "symmetry": "T2", "area_percent_of_strongest": "<1", "kinetic_energy_and_motion": "H 97%; turns NH₃ groups"}, {"frequency_cm-1": 661, "symmetry": "E", "area_percent_of_strongest": 2, "kinetic_energy_and_motion": "H 98%; turns NH₃ groups"}, {"frequency_cm-1": 1204, "symmetry": "T2", "area_percent_of_strongest": 6, "kinetic_energy_and_motion": "H 89%; bends NH₃ groups"}, {"frequency_cm-1": 1209, "symmetry": "A1", "area_percent_of_strongest": 1, "kinetic_energy_and_motion": "H 89%; bends NH₃ groups"}, {"frequency_cm-1": 1701, "symmetry": "T2", "area_percent_of_strongest": "<1", "kinetic_energy_and_motion": "H 95%; bends NH₃ groups"}, {"frequency_cm-1": 1721, "symmetry": "T2", "area_percent_of_strongest": "<1", "kinetic_energy_and_motion": "H 95%; bends NH₃ groups"}, {"frequency_cm-1": 1723, "symmetry": "E", "area_percent_of_strongest": "<1", "kinetic_energy_and_motion": "H 95%; bends NH₃ groups"}, {"frequency_cm-1": 1724, "symmetry": "E", "area_percent_of_strongest": "<1", "kinetic_energy_and_motion": "H 95%; bends NH₃ groups"}, {"frequency_cm-1": 3294, "symmetry": "T2", "area_percent_of_strongest": 5, "kinetic_energy_and_motion": "H 98%; stretches N–H symmetrically"}, {"frequency_cm-1": 3323, "symmetry": "A1", "area_percent_of_strongest": 100, "kinetic_energy_and_motion": "H 98%; stretches N–H symmetrically"}, {"frequency_cm-1": 3386, "symmetry": "T2", "area_percent_of_strongest": 47, "kinetic_energy_and_motion": "H 92%; stretches N–H antisymmetrically"}, {"frequency_cm-1": 3389, "symmetry": "T2", "area_percent_of_strongest": 9, "kinetic_energy_and_motion": "H 92%; stretches N–H antisymmetrically"}, {"frequency_cm-1": 3390, "symmetry": "E", "area_percent_of_strongest": "<1", "kinetic_energy_and_motion": "H 92%; stretches N–H antisymmetrically"}, {"frequency_cm-1": 3436, "symmetry": "E", "area_percent_of_strongest": 12, "kinetic_energy_and_motion": "H 92%; stretches N–H antisymmetrically"}], "optical_modes_by_where_symmetry_allows_them": {"Raman": "4A1 + 10E", "Raman and infrared": "17T2", "neither Raman nor infrared": "6A2 + 16T1"}, "mean_electronic_permittivity": 2.33}, "ground_state": {"method": "r²SCAN", "program": "dft", "energy_above_hull_meV_per_atom": 0, "magnetic_order": "none"}, "notes_on_the_results": {"notes": ["In the vibration at 3323 cm⁻¹, with the largest move of an atom taken as 0.1 Å, the first-order changes of length include +0.10 Å for N–H (1.02 Å long) and −0.04 to −0.03 Å for Cs–H (3.06 to 3.22 Å long, and changing most at 3.19)."]}, "run_times": {"this_property": ["r²SCAN DFPT Γ-point phonons, permittivity and Born charges with their ground state (44 atoms, 3×3×3 k-mesh, further k-points of its own for the field's response): 67 s on 16 vCPUs (Intel Xeon).", "r²SCAN DFPT Raman tensors and χ⁽²⁾ with their ground state (44 atoms, 2×2×2 k-mesh, 3×3×3 k-mesh for the density and further k-points of its own for the field's response): 66 s on 16 vCPUs (Intel Xeon).", "Together these used 35 vCPU-minutes."]}}